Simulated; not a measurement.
{"formula": "Cs3KIn2Cl6", "space_group": "C2/m", "property": "effective masses", "method": {"name": "r²SCAN+rVV10 without spin–orbit coupling or phonons, as the bare bands' conductivity masses, averaged over each edge's carriers at 300 K", "program": "The DFT code and BoltzTraP2 26.3.1", "known_error": "We have no test on bands as narrow as its holes', whose masses depend strongly on the functional, and whose real carriers often hop as small polarons, while in our tests the electrons' masses of 12 semiconductors were 8% off HSE06's."}, "notes": ["A carrier's mass is the harmonic mean over directions.", "The distance to the next band is the least at one k-point, among the states within 0.1 eV of the edge.", "Spin–orbit coupling on its heavy atoms can change the masses markedly.", "Coordinates of k are in the reciprocal axes of the conventional cell.", "The remaining notes are on the crystal's structure and ground state.", "The gap of a halide in r²SCAN+rVV10 is typically 25 to 35% too narrow, by our tests."], "structure": {"cell": {"a": 8.125, "b": 14.045, "c": 8.021, "beta": 109.63}, "sites": [["Cs", "2a", 0, 0, 0], ["Cs", "4g", 0, 0.3295, 0], ["K", "2d", 0, 0.5, 0.5], ["In", "4h", 0, 0.1657, 0.5], ["Cl", "4i", 0.2485, 0, 0.7266], ["Cl", "8j", 0.2372, 0.336, 0.7207]], "relaxed_in": "r²SCAN+rVV10", "starting_structure": "a calculated one from the Alexandria database"}, "values": {"electron_mass_mₑ": 0.71, "electron_masses_by_direction_mₑ": {"at 8° from a": 0.67, "along b": 0.68, "at 8° from the normal to the ab plane": 0.8}, "electron_density_of_states_mass_mₑ": 0.68, "effective_density_of_conduction_states_at_300_K_per_cm3": 1.4e+19, "conduction_bottom_at": "zone-boundary point k = (0, 0, 0.5)", "distance_to_the_next_conduction_band_eV": 1.03, "hole_mass_mₑ": 3.6, "hole_masses_by_direction_mₑ": {"at 13° from a": 2.2, "along b": 3.5, "at 13° from the normal to the ab plane": 12}, "hole_density_of_states_mass_mₑ": 5.1, "effective_density_of_valence_states_at_300_K_per_cm3": 2.9e+20, "valence_top_at": "near k = (0.13, 0, −0.26)", "distance_to_the_next_valence_band_eV": 0.14}, "ground_state": {"method": "r²SCAN+rVV10", "program": "dft", "energy_above_hull_meV_per_atom": 98, "magnetic_order": "none"}, "run_times": {"this_property": ["r²SCAN+rVV10 single point with band energies, 5 runs (12 atoms, 3×3×3 k-mesh): from 9 s (bands at 39 k-points) to 22 s (bands at 320 k-points) on 16 vCPUs (Intel Xeon), summing to 91 s.", "BoltzTraP2, band interpolation and Boltzmann transport (12 atoms, 3 bands, 386 irreducible k-points): 3 s on 4 vCPUs (AMD EPYC).", "Together these used 24 vCPU-minutes."]}}